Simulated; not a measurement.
{"formula": "BaPTe3", "space_group": "P2_1/c", "property": "band gap", "method": {"name": "HSE06, without phonons or spin–orbit coupling, but for the values that name the coupling", "program": "dft", "known_error": "In our tests on 150 semiconductors to which it gave 1 to 4 eV, HSE06 missed the measured gap by 0.3 eV on average, and was up to about 1 eV too narrow in ionic ones."}, "notes": ["HSE06's band edges were sought on its k-mesh, at points where the ground state's bands lie at or near their edges, and where its own levels pointed to a narrower gap. So a place that symmetry doesn't fix is usually taken from those bands, and is only rough.", "The change that spin–orbit coupling makes to the gap is from HSE06 made self-consistent with it.", "In our tests on 16 gaps under 4 eV, HSE06 with the coupling was 0.2 eV narrower than measured on average, and it can be 1 eV narrower in an ionic crystal.", "Coordinates of k are in the reciprocal axes of the conventional cell."], "values": {"band_gap_eV": 1.79, "gap_type": "indirect", "valence_top_at": "zone-boundary point k = (0.5, 0, 0)", "conduction_bottom_at": "near k = (0.24, 0.32, −0.67)", "least_direct_gap_eV": 1.92, "least_direct_gap_at": "near k = (0.26, 0.3, −0.73)", "band_gap_with_spin_orbit_eV": 1.72, "least_direct_gap_with_spin_orbit_eV": 1.86}, "structure": {"cell": {"a": 7.745, "b": 8.346, "c": 13.169, "beta": 124.66}, "sites": [["Ba", "4e", 0.2212, 0.0903, 0.2531], ["P", "4e", 0.1023, 0.6046, 0.0579], ["Te", "4e", 0.1449, 0.1991, 0.9597], ["Te", "4e", 0.2718, 0.7159, 0.9617], ["Te", "4e", 0.3493, 0.5023, 0.2667]], "relaxed_in": "r²SCAN+rVV10", "starting_structure": "a calculated one from the Alexandria database"}, "ground_state": {"method": "r²SCAN+rVV10", "program": "dft", "energy_above_hull_meV_per_atom": 16, "band_gap_eV": 1.35, "band_gap_with_spin_orbit_eV": 1.29, "magnetic_order": "none"}, "run_times": {"this_property": ["HSE06 single point with band energies (20 atoms, 18 k-points, bands at 9 k-points): 32 s on 32 vCPUs (AMD EPYC).", "HSE06 single point with band energies (20 atoms, 8 k-points, bands at 3 k-points): 33 s on 16 vCPUs (AMD EPYC).", "HSE06+SOC single point with band energies (20 atoms, 8 k-points, bands at 3 k-points): 2.8 min on 32 vCPUs (AMD EPYC).", "Together these used 1.9 vCPU-hours."]}}